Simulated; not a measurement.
{"property": "formation energy and charge levels of a defect in a 2D semiconductor or insulator", "host": "monolayer MoSe₂ (2H)", "formula": "MoSe2", "defect": "an adatom of Ga", "symbol": "Ga_ad", "series": ["Adatoms on monolayer MoSe₂, with what is put in changing", "Monolayers with Ga as an adatom, with the host changing"], "method": "Plane-wave PAW DFT in our DFT code, on a free-standing monolayer that repeats only in its plane, with no symmetry and no vibrations. r²SCAN+rVV10 made 73 rough relaxations in a cell of 48 sites at one k-point, from different sites, remade bonds, random moves and net spins, and from the lowest neutral shapes among 120 relaxations in the learned potential PET-MAD and in another. r²SCAN+rVV10 relaxed the lowest few at each charge in the main cell of 108 sites at Γ, and HSE06, which has no dispersion here, relaxed the lowest few of those, and each charge's shape at the next. r²SCAN+rVV10 also tried HSE06's lowest. rev-vdW-DF2 relaxed only r²SCAN+rVV10's lowest, or failing that HSE06's. Each of these three functionals has its own lattice, which is held. Forces were brought under 0.025 eV/Å. The charges from −2 to +2 were tried. The screened hybrid is a single point on HSE06's structure. It is r²SCAN with a share of exact exchange that follows the sheet's calculated screening, from 6% at short range to 100% at long range. Spin–orbit coupling is only in the values that name it, which are single points with any moment along the normal. Each listed charge's lowest state in the main cell was tested by our DFT code's search for lower electronic states. A charged cell is corrected to a lone defect by our own form of the dielectric-slab correction (after Komsa and others, Phys. Rev. X 4, 031044), with r²SCAN+rVV10's static polarisabilities and the far atoms' potentials.", "lab_check_and_known_error": "This kind missed its lab check for levels, sites and ionisation energies, and passed it for the type of doping. The levels were measured by tunnelling in Mo and W dichalcogenides on substrates, while these sheets are free, and are themselves uncertain by 0.1 to 0.35 eV. With spin–orbit shifts added, HSE06's one-electron levels missed 21 measured depths by 0.30 eV on average (14% of the gap, against a mark of 10%), mostly by being shallower, and ordered 87% of clearly different pairs rightly. Its charge transition levels missed 12 by 0.29 eV (15%), the screened hybrid's by 0.27 (14%), and both ordered only 55% rightly. HSE06 had the measured type of doping in 24 of 26 cases, and the site, shape or spin in 10 of 14, some of them measured on thicker crystals, and two hosts' ionisation energies missed by 3% on average. Before doubtful measurements were set aside those were 25 of 29, 10 of 15 and, for three hosts, 6%. No formation energy was checked against a measurement. In r²SCAN+rVV10, and mostly in Mo and W dichalcogenides, a cell about twice as large moved formation energies and levels by 0.02 eV on average (under 1% of the mean energy or gap), though a shallow carrier's can move by 0.2. In that functional VASP repeated 49 formation energies to 0.02 eV on average (0.7% of their mean size), and 99 levels to under 0.01 eV (0.3% of the gap). In 59 cases from across this kind, a search with three times the starts found an HSE06 state that was over 0.1 eV lower (4% of a typical gap) at 10 of 195 charges, by up to 0.85 eV, though at none in a Mo or W dichalcogenide.", "definitions": "A defect counts as named while its guests stay near their sites and no other atom leaves its own by most of a bond. Other defects of the same atoms, such as swaps, weren't searched in full. Charge transition levels are thermodynamic, between the lowest shapes and spins found at each charge, and include the weakly screened energy of charging a sheet in vacuum. Of the band gaps, only the screened hybrid's and G₀W₀'s have that energy too, so a level just beyond another method's edge (a negative depth) can be inside a free sheet's gap. The screened hybrid's depths can be a few tenths of an eV too large, as its gap is mostly wider than G₀W₀'s and lacks spin–orbit coupling. A substrate or a dielectric would narrow the gap, and make donors and acceptors shallower. A carrier spreads over the cell if its mean weight on the outer half of the atoms is over 60% of that on all. A charge that is only such a carrier isn't counted, and a method that doesn't hold a charge has no value for its levels. A defect that is positive at mid-gap acts as a donor, and one that is negative as an acceptor, while a neutral one may still be a deep trap. There two charges are given where a level lies within 0.1 eV, and a neutral defect's spread carrier counts as given up. The screening length is 2π times the in-plane polarisability. One-electron levels are Kohn–Sham eigenvalues above that method's valence band, aligned by the far atoms with no charge correction. They're among the ten bands on either side of the last filled one, less those that spread over the cell. Without spin or spin–orbit coupling each holds two electrons. HSE06's solid reservoirs have r²SCAN+rVV10's cells, which are scaled to its own minimum unless they hold layers, chains or molecules. In a limit that is rich in one of the host's elements, the monolayer sets the other's, and no further compound is considered. A method in which the monolayer is unstable against its elements has no such limits. Heights count from the bent sheet, and nearest atoms are in Å from the defect's middle, with z along the normal. Moments are Hirshfeld's. A small v is a vacancy.", "notes": ["Ga_ad(-1) has opposed moments in HSE06, which favours them, so it may be a broken-symmetry stand-in for the true spin state.", "At the charge +2, r²SCAN+rVV10 didn't hold a further hole at the defect.", "In HSE06 the level to the charge -2 lies well inside the conduction band, and isn't listed.", "In the screened hybrid the charge -1 is stable over less than 0.15 eV, which is within the method's error."], "host_values": {"lattice_constants_Å": {"HSE06": [3.281], "r²SCAN+rVV10": [3.304], "rev-vdW-DF2": [3.304]}, "bonds_in_HSE06_Å": {"Mo–Se": [2.51]}, "band_gap_eV": {"HSE06": 1.98, "screened hybrid": 2.44, "r²SCAN+rVV10": 1.57, "rev-vdW-DF2": 1.49, "r²SCAN+rVV10 with spin–orbit coupling": 1.46, "G₀W₀ from r²SCAN, on HSE06's structure": 2.18}, "valence_band_from_the_vacuum_eV": {"HSE06": -5.72, "screened hybrid": -5.99, "r²SCAN+rVV10": -5.58, "rev-vdW-DF2": -5.53, "r²SCAN+rVV10 with spin–orbit coupling": -5.48}, "static_screening_length_in_r²SCAN+rVV10_Å": 49.5, "carriers_trapped_by_the_perfect_sheet": {"about": "In the same cells and methods, the sheet with no defect was searched for a pair of holes or of electrons that traps itself, from joined atoms and broken bonds, and in HSE06 for a single carrier, from a few distortions. A positive depth means that they are lower trapped than in the band, and a negative one that the state is metastable. No barrier to trapping was calculated, and none of this was checked against a measurement.", "states": [{"carriers": "an electron", "structure_in_HSE06": "No bond is made or broken. The largest moment is 0.53 μB, on Mo.", "transition": "(0/-1)", "below_the_conduction_band_eV": {"HSE06": -0.29, "screened hybrid": -0.07}}]}, "formation_energy_eV_per_formula_unit": {"HSE06": -2.31, "r²SCAN+rVV10": -2.05, "rev-vdW-DF2": -1.85}}, "formation_energy_when_neutral_eV": {"from solid Ga (Cmce)": {"HSE06": 1.63, "r²SCAN+rVV10": 1.71, "rev-vdW-DF2": 1.42}}, "energy_released_as_the_free_neutral_atom_joins_the_sheet_eV": {"HSE06": 1.01, "r²SCAN+rVV10": 1.32, "rev-vdW-DF2": 1.24}, "charge_with_the_Fermi_level_at_mid_gap": {"HSE06": "+1", "screened hybrid": "+1", "r²SCAN+rVV10": "+1", "rev-vdW-DF2": "+1"}, "charges_stable_within_the_gap": {"HSE06": [1, 0], "screened hybrid": [1, 0, -1]}, "charge_transition_levels": [{"transition": "(+1/0)", "from_the_vacuum_eV": {"HSE06": -4.31, "screened hybrid": -4.31, "r²SCAN+rVV10": -4.41, "rev-vdW-DF2": -4.44, "r²SCAN+rVV10 with spin–orbit coupling": -4.41}, "above_the_valence_band_eV": {"HSE06": 1.41, "screened hybrid": 1.67, "r²SCAN+rVV10": 1.17, "rev-vdW-DF2": 1.09, "r²SCAN+rVV10 with spin–orbit coupling": 1.07}, "below_the_conduction_band_eV": {"HSE06": 0.56, "screened hybrid": 0.76, "r²SCAN+rVV10": 0.4, "rev-vdW-DF2": 0.4, "r²SCAN+rVV10 with spin–orbit coupling": 0.39}}, {"transition": "(0/-1)", "from_the_vacuum_eV": {"HSE06": -3.65, "screened hybrid": -3.64, "rev-vdW-DF2": -3.76}, "above_the_valence_band_eV": {"HSE06": 2.07, "screened hybrid": 2.35, "rev-vdW-DF2": 1.77}, "below_the_conduction_band_eV": {"HSE06": -0.1, "screened hybrid": 0.09, "rev-vdW-DF2": -0.28}, "notes_on_the_results": {"caution": ["In HSE06 and the screened hybrid the perfect sheet's own level for trapped electrons is deeper than this one or within 0.2 eV of it, so in this step the defect holds them little better, if at all."]}}], "agreement_of_the_methods": "HSE06, r²SCAN+rVV10 and rev-vdW-DF2 agree on the sign of the formation energy from the elements, and span 0.29 eV, or 17% of the largest. HSE06, screened hybrid, r²SCAN+rVV10 and rev-vdW-DF2 agree on its charge at mid-gap. From the vacuum, the 4 functionals' (+1/0) levels span 0.13 eV, or 7% of HSE06's gap. From the vacuum, the 3 functionals' (0/-1) levels span 0.12 eV, or 6% of HSE06's gap.", "states": [{"charge": 1, "method": "HSE06", "net_spin_μB": 0, "structure": "One Ga lies 2.06 Å beyond the sheet's outer plane of atoms, in line with a site of Mo along the normal, with 3 Se at 2.83 Å.", "Bader_charges_e": ["Ga +0.68"], "one_electron_levels_in_the_gap_eV": {"HSE06": [], "r²SCAN+rVV10 with spin–orbit coupling": []}, "charge_correction_eV": 0.84, "nearest_atoms": ["Ga 0.00 0.00 3.74", "Se 0.00 1.94 1.69", "Se 1.68 -0.97 1.69", "Se -1.68 -0.97 1.69", "Mo 0.00 0.00 0.07"], "next_states_found": [{"higher_by_eV": {"HSE06": 0.21}, "net_spin_μB": 0, "structure": "One Ga lies 2.21 Å beyond the sheet's outer plane of atoms, in a hollow, with 3 Se at 2.92 (×2) and 2.93 Å."}]}, {"charge": 0, "method": "HSE06", "net_spin_μB": 1, "structure": "One Ga lies 1.96 Å beyond the sheet's outer plane of atoms, in line with a site of Mo along the normal, with 3 Se at 2.71 and 2.81 (×2) Å.", "largest_moments_μB": ["Mo 0.56", "Mo 0.55", "Mo -0.25", "Mo -0.05", "Mo -0.05"], "Bader_charges_e": ["Ga +0.62"], "one_electron_levels_in_the_gap_eV": {"HSE06": ["1.20: up, filled, 68% on Mo, 31% on Se", "0.13: down, filled, 72% on Mo, 28% on Se"], "r²SCAN+rVV10 with spin–orbit coupling": ["1.34: filled"]}, "nearest_atoms": ["Ga 0.00 0.00 3.64", "Se -1.60 -0.92 1.65", "Se 0.11 2.01 1.69", "Se 1.80 -0.91 1.69", "Mo 0.12 0.07 0.07"]}, {"charge": -1, "method": "HSE06", "net_spin_μB": 0, "structure": "One Ga lies 1.91 Å beyond the sheet's outer plane of atoms, in line with a site of Mo along the normal, with 3 Se at 2.68, 2.74 and 2.83 Å.", "largest_moments_μB": ["Mo 0.68", "Mo -0.67", "Mo 0.57", "Mo -0.34", "Mo -0.33", "Mo -0.11", "Mo -0.05"], "Bader_charges_e": ["Ga +0.56"], "one_electron_levels_in_the_gap_eV": {"HSE06": ["0.15: up, filled, 72% on Mo, 27% on Se", "1.18: up, filled, 68% on Mo, 31% on Se", "0.21: down, filled, 70% on Mo, 29% on Se", "1.28: down, filled, 69% on Mo, 28% on Se"]}, "charge_correction_eV": 0.67, "nearest_atoms": ["Ga 0.00 0.00 3.59", "Se 1.61 -0.86 1.63", "Se -1.73 -0.86 1.65", "Se -0.08 2.13 1.73", "Mo -0.07 0.25 0.06"], "next_states_found": [{"higher_by_eV": {"HSE06": 0.25}, "net_spin_μB": 0, "structure": "One Ga lies 1.90 Å beyond the sheet's outer plane of atoms, in line with a site of Mo along the normal, with 3 Se at 2.67, 2.73 and 2.82 Å."}]}], "run_times": ["r²SCAN+rVV10 single point in our DFT code (48 atoms): 16 s on 4 vCPUs (AMD EPYC).", "r²SCAN+rVV10 rough relaxations of the search, up to eight in turn, in our DFT code, 14 runs (49 atoms): 120 to 13,990 s each on 4 vCPUs (AMD EPYC 9755).", "relaxations with a learned potential, and not DFT (49 atoms): 2 s on one shared H100.", "relaxations with the learned potential PET-MAD, and not DFT (49 atoms): 59 s on 16 vCPUs (Intel Xeon).", "r²SCAN+rVV10 single point in our DFT code, 5 runs (108 to 109 atoms): 37 to 164 s each on 16 vCPUs (AMD EPYC, Intel Xeon 6975P-C).", "r²SCAN+rVV10 relaxation in our DFT code, 13 runs (109 atoms): 97 to 816 s each on 16 vCPUs (AMD EPYC 9755, Intel Xeon 6975P-C, Intel Xeon Platinum 8375C).", "HSE06 single point in our DFT code (108 atoms): 18 s on one H200.", "HSE06 relaxation in our DFT code, 14 runs (109 atoms): 11 to 57 s each on one H100.", "HSE06 search for a lower electronic state in our DFT code, 4 runs (109 atoms): 47 to 146 s each on one H100.", "r²SCAN+rVV10 search for a lower electronic state in our DFT code, 3 runs (109 atoms): 466 to 681 s each on 16 vCPUs (AMD EPYC 9755, Intel Xeon 6975P-C).", "screened hybrid single point in our DFT code (108 atoms): 23 s on one H200.", "screened hybrid single point with a search for a lower electronic state in our DFT code, 4 runs (109 atoms): 44 to 137 s each on one H100.", "rev-vdW-DF2 single point in our DFT code (108 atoms): 30 s on 16 vCPUs (AMD EPYC).", "rev-vdW-DF2 relaxation with a search for a lower electronic state in our DFT code, 4 runs (109 atoms): 110 to 537 s each on 16 vCPUs (AMD EPYC 9755, Intel Xeon 6975P-C, Intel Xeon Platinum 8488C).", "r²SCAN+rVV10 spin–orbit single point in our DFT code (108 atoms): 14 s on one H200.", "r²SCAN+rVV10 spin–orbit single point with a search for a lower electronic state in our DFT code, 3 runs (109 atoms): 19 to 60 s each on one H100."]}